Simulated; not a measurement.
{"formula": "Ca2Pt2Ga", "space_group": "C2/c", "property": "Bader charges", "method": {"name": "r²SCAN, with Bader's analysis of the density", "program": "our DFT code", "known_error": "In our tests on over 100 crystals, our DFT code's and VASP's mean charges of an element differed by 0.01 e in the median, and by about 0.3 e at most, in perchlorates, where our DFT code's match a calculation with all the electrons."}, "notes": ["A Bader charge is not an oxidation state: in a salt it's usually smaller, and in an alloy it also counts how the atoms share the space.", "Our own script averages the atoms' charges, and gives any maximum of the density on a bond between two like atoms of a non-metal or metalloid to those atoms.", "Electrons between the atoms, as in an electride, count as an atom's unless the density has a maximum there.", "The values leave out spin–orbit coupling."], "structure": {"cell": {"a": 9.816, "b": 5.656, "c": 7.786, "beta": 102.49}, "sites": [["Ca", "8f", 0.1499, 0.1365, 0.1496], ["Pt", "8f", 0.1303, 0.3658, 0.5031], ["Ga", "4e", 0, 0.6264, 0.25]], "relaxed_in": "r²SCAN", "starting_structure": "a calculated one from the Materials Project"}, "values": {"mean_charges_e": {"Ca": 1.39, "Pt": -1.41, "Ga": 0.04}, "mean_basin_volumes_Å3": {"Ca": 13.9, "Pt": 28.6, "Ga": 20.5}}, "ground_state": {"method": "r²SCAN", "program": "our DFT code", "energy_above_hull_meV_per_atom": 0, "magnetic_order": "none"}, "run_times": {"this_property": ["Our DFT code, r²SCAN single point with Bader charges (10 atoms, 400 k-points): 20 s on 16 vCPUs (Intel Xeon)."]}}